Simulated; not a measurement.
{"formula": "BaDy2PdO5", "space_group": "P4/mbm", "property": "Bader charges", "method": {"name": "r²SCAN, with Bader's analysis of the density", "program": "our DFT code", "known_error": "In our tests on ten compounds of lanthanides with 4f in the core, our DFT code's charge on the lanthanide was 0.03 to 0.08 e higher than VASP's, and no other element's differed by more."}, "notes": ["Sites are numbered by element in the order of the structure's list, and are given only where an element's atoms differ by 0.05 e or more.", "A Bader charge is not an oxidation state: in a salt it's usually smaller, and in an alloy it also counts how the atoms share the space.", "Our own script averages the atoms' charges, and gives any maximum of the density on a bond between two like atoms of a non-metal or metalloid to those atoms.", "The remaining notes are on the crystal's structure and ground state.", "Dy is calculated as trivalent, with its 4f electrons held in the core, so their moment and levels are left out. Its PAW file is pslibrary's, regenerated with an added f projector that was set by agreement with VASP.", "The gap in r²SCAN is usually too narrow, but the 4f levels that are left out, above all Pr's and Tb's, can really lie inside a wide gap, and make the real one narrower still."], "values": {"mean_charges_e": {"Ba": 1.53, "Dy": 2.15, "Pd": 0.74, "O": -1.32}, "charges_of_unlike_sites_e": {"O1": -1.44, "O2": -1.29}, "mean_basin_volumes_Å3": {"Ba": 22.0, "Dy": 12.8, "Pd": 15.8, "O": 12.2}}, "structure": {"cell": {"a": 6.512, "c": 5.855}, "sites": [["Ba", "2a", 0, 0, 0], ["Dy", "4h", 0.1731, 0.6731, 0.5], ["Pd", "2d", 0, 0.5, 0], ["O", "2b", 0, 0, 0.5], ["O", "8k", 0.3591, 0.8591, 0.259]], "relaxed_in": "r²SCAN", "starting_structure": "a measured one from the Crystallography Open Database"}, "ground_state": {"method": "r²SCAN", "program": "our DFT code", "energy_above_hull_meV_per_atom": 0, "magnetic_order_without_4f_moments": "none"}, "run_times": {"this_property": ["Our DFT code, r²SCAN single point with Bader charges (18 atoms, 144 k-points): 34 s on 4 vCPUs (AMD EPYC)."]}}